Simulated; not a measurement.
{"formula": "HgBeTe2", "space_group": "I-42d", "property": "Pockels effect", "method": {"name": "r²SCAN perturbation theory for χ⁽²⁾, the Raman tensors and the Born charges, and r²SCAN+rVV10 finite displacements for the vibrations at Γ, in a clamped cell at 0 K and at low optical frequency", "program": "The DFT code, with our own scripts for combining those by Veithen, Gonze and Ghosez's formula", "known_error": "In our tests on three crystals whose gaps in r²SCAN are under 1.5 eV, CdSe's r was 0.9 times the measured one, GaAs's 1.4 times, and CuCl's had the wrong sign."}, "notes": ["r is in Voigt's notation, with x, y and z along a, b and c. Symmetry gives the entries that aren't listed, and all change sign in the inverted crystal.", "Each largest value is over all polarisations of the light and directions of the field. The field's sense, which isn't given, is the one that makes r positive, and its parts' signs follow that.", "A field E changes the refractive index n by −n³rE/2.", "A direction in square brackets is a lattice vector's.", "The tests that give the known error had no compound of Hg.", "The values leave out spin–orbit coupling.", "The remaining notes are on the crystal's structure and ground state.", "The gap in r²SCAN+rVV10 is typically 20 to 30% too narrow, by our tests.", "With spin–orbit coupling a gap in r²SCAN+rVV10 is usually too narrow, so it needn't be nearer the real one than the gap without."], "structure": {"cell": {"a": 6.127, "c": 11.804}, "sites": [["Hg", "4a", 0, 0, 0], ["Be", "4b", 0, 0, 0.5], ["Te", "8d", 0.3021, 0.25, 0.125]], "relaxed_in": "r²SCAN+rVV10", "starting_structure": "a calculated one from the Alexandria database"}, "values": {"largest_r_pm_per_V": 9.39, "largest_n3r_pm_per_V": 288, "largest_n3r_over_the_permittivity_along_the_field_pm_per_V": 19.2, "of_the_largest_r": {"light_polarised": "along [110]", "field": "along c", "electrons_part_pm_per_V": 3.93, "ions_part_pm_per_V": 5.46, "clamped_permittivity_along_the_field": 15.0, "vibrations_that_give_most": [{"frequency_cm-1": 50, "part_pm_per_V": 6.53, "kinetic_energy": "51% on Te and 45% on Hg"}, {"frequency_cm-1": 140, "part_pm_per_V": -0.78, "kinetic_energy": "87% on Te and 12% on Hg"}]}, "r_pm_per_V": {"r63": -9.39, "r41": -6.14}, "electrons_parts_pm_per_V": {"r63": -3.93, "r41": -4.38}, "ions_parts_pm_per_V": {"r63": -5.46, "r41": -1.76}, "refractive_indices_for_light_polarised": {"across c": 3.13, "along c": 2.964}}, "ground_state": {"method": "r²SCAN+rVV10", "program": "dft", "energy_above_hull_meV_per_atom": 13, "magnetic_order": "none"}, "notes_on_the_results": {"notes": ["The electrons' response keeps r²SCAN's own gap, which is about 1.5 eV on its k-mesh, though a mesh can miss the band edges. The cell is clamped, as above its acoustic resonances, so the part that a piezoelectric strain adds is left out.", "The product n³r is largest for about the same light and field as r.", "The ratio of n³r to the clamped permittivity along the field is largest for about the same light and field as r."]}, "run_times": {"this_property": ["r²SCAN DFPT Raman tensors and χ⁽²⁾ with their ground state (8 atoms, 4×4×4 k-mesh, 6×6×6 k-mesh for the density and further k-points of its own for the field's response): 5.2 min on 16 vCPUs (AMD EPYC).", "r²SCAN+rVV10 finite-difference Γ-point phonons with their ground state (8 atoms, 5×5×5 k-mesh): 49 s on 16 vCPUs (AMD EPYC).", "r²SCAN DFPT permittivity and Born charges with their ground state (8 atoms, 5×5×5 k-mesh, 7×7×7 k-mesh for the density and further k-points of its own for the field's response): 41 s on 16 vCPUs (AMD EPYC).", "Together these used 1.8 vCPU-hours."]}}